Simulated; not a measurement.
{"formula": "NbNi2Ir", "space_group": "Cmcm", "property": "relaxed structure and formation energy", "method": {"name": "r²SCAN", "program": "dft", "known_error": "On alloys and other crystals with few anions or none in our tests, it missed measured formation enthalpies by 0.05 eV per atom and volumes by 1.5% on average. Its competing phases and elements may have used one too. Put on one zero, their energies agreed within 0.13 meV per atom in nine of ten, but about one magnetic run in fifty ended in another state."}, "notes": ["A learned potential took the relaxation's first steps, and DFT finished it. No distortion of lower symmetry was looked for, except any that an order of spins or orbitals brings, so the crystal may be unstable against one.", "The values with spin–orbit coupling rest on a further run, with no atom moved. All the others leave it out.", "The hull is built from a list of measured and predicted phases of these elements, in the same method. Most of those were relaxed by a learned potential and then loosely by DFT, which in a few left the potential's cell as it was.", "In our tests the cohesive energies of 22 transition metals missed by 0.4 eV per atom on average, and a compound carries its elements' errors in proportion.", "The states at the Fermi level are averaged over about 0.1 eV.", "The formation energy is relative to bcc Nb, ferromagnetic fcc Ni and fcc Ir.", "Our list of phases has no other structure of this formula, so none was compared."], "structure": {"cell": {"a": 5.306, "b": 9.175, "c": 4.287}, "sites": [["Nb", "4c", 0, 0.1677, 0.25], ["Ni", "8g", 0.2491, 0.4222, 0.25], ["Ir", "4c", 0, 0.661, 0.25]], "relaxed_in": "r²SCAN", "before_relaxation": {"source": "a calculated one from the Open Quantum Materials Database", "space_group": "Cmcm", "cell": {"a": 5.348, "b": 9.247, "c": 4.317}, "sites": [["Nb", "4c", 0, 0.1678, 0.25], ["Ni", "8g", 0.2486, 0.422, 0.25], ["Ir", "4c", 0, 0.6615, 0.25]]}}, "values": {"formation_energy_eV_per_atom": -0.436, "energy_above_hull_meV_per_atom": 0, "cohesive_energy_eV_per_atom": 6.15, "band_gap_eV": 0.0, "states_at_fermi_level_per_eV_per_atom": 0.37, "unenhanced_sommerfeld_coefficient_mJ_per_K2_per_mol_of_atoms": 0.87, "density_g_per_cm3": 12.81, "volume_Å3_per_atom": 13.05, "magnetic_order": "none", "formation_energy_with_spin_orbit_eV_per_atom": -0.434, "band_gap_with_spin_orbit_eV": 0.0, "states_at_fermi_level_with_spin_orbit_per_eV_per_atom": 0.39, "dimensions_of_bonding": 3, "is_polar": false, "nearest_neighbours_Å": {"Ni–Ir": 2.56, "Nb–Ni": 2.62}, "neighbours": {"Nb": "8 Ni (2 at 2.62, 4 at 2.65 and 2 at 2.68 Å) and 4 Ir (2 at 2.65 and 2 at 2.66 Å) [anticuboctahedron]", "Ni": "4 Ir (1 at 2.56, 2 at 2.63 and 1 at 2.74 Å), 4 Ni (2 at 2.58, 1 at 2.64 and 1 at 2.66 Å) and 4 Nb (1 at 2.62, 2 at 2.65 and 1 at 2.68 Å) [anticuboctahedron]", "Ir": "8 Ni (2 at 2.56, 4 at 2.63 and 2 at 2.74 Å) and 4 Nb (2 at 2.65 and 2 at 2.66 Å) [anticuboctahedron]"}, "shortest_distances_of_other_pairs_Å": {"Ir–Ir": 3.65, "Nb–Nb": 3.73}, "lowest_mixture_of_other_formulas": [{"formula": "NbNi3", "space_group": "Pmmn", "share_of_atoms": 0.667, "formation_energy_eV_per_atom": -0.281, "structure_is_from": "the Materials Project"}, {"formula": "NbIr3", "space_group": "P6_3/mmc", "share_of_atoms": 0.333, "formation_energy_eV_per_atom": -0.687, "structure_is_by_analogy": true}], "energy_above_that_mixture_meV_per_atom": -19}, "notes_on_the_results": {"notes": ["The NbIr₃ in the mixture lies 9 meV per atom below a measured form, which is in space group Pm-3m (COD 1538111).", "The relaxed crystal is itself among the listed phases, one from OQMD.", "No lower state came from starting with parallel spins."]}, "run_times": {"relaxation_and_ground_state": ["The learned potential PET-OMat, first guess at the structure, which DFT may not use (8 atoms): 7 s on 4 vCPUs (Intel Xeon).", "r²SCAN single point, 5 runs (8 atoms): from 5 s (300 k-points, light settings) to 16 s (96 k-points, spin-polarised) on 4 vCPUs, summing to 60 s.", "r²SCAN relaxation (8 atoms, 360 k-points, 6 steps): 13 s on 4 vCPUs (AMD EPYC 9R45).", "r²SCAN single point with band energies (8 atoms, 420 k-points, bands at 386 k-points): 25 s on 4 vCPUs (Intel Xeon Platinum 8488C).", "r²SCAN single point with density of states (8 atoms, 216 k-points, 1,728-point k-mesh for the density of states): 20 s on 4 vCPUs (Intel Xeon 6975P-C).", "r²SCAN+SOC single point with density of states (8 atoms, 216 k-points, 1,728-point k-mesh for the density of states): 79 s on 4 vCPUs (Intel Xeon 6975P-C).", "Together these used 14 vCPU-minutes."]}}